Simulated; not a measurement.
{"formula": "SrGa2As2", "space_group": "P2/m", "property": "point defect", "of": {"defect": "Si on As's site", "site": ["As", "2m", 0.4504, 0, 0.2536]}, "method": {"name": "r²SCAN supercell at one k-point, searched from several starting structures in PBEsol, corrected for its size, and set against HSE06's band edges", "program": "VASP 6.6.1, with our DFT code for the band edges and the permittivity, and pydefect 0.10.1 for the correction", "known_error": "Twenty-four acceptors' levels were 0.26 eV from measured ones on average, and mostly too deep; formation energies were 0.5 eV off for Schottky and Frenkel pairs, nearly all in halides, and a like calculation of neutral oxygen vacancies was 0.8 eV off."}, "notes": ["Only the nearest neighbours are listed, so longer bonds may be left out."], "caution": "Some of these results are doubtful; see the notes after them.", "structure": {"cell": {"a": 9.621, "b": 4.056, "c": 12.559, "beta": 95.84}, "sites": [["Sr", "1a", 0, 0, 0], ["Sr", "1g", 0.5, 0, 0.5], ["Sr", "2n", 0.2011, 0.5, 0.2758], ["Ga", "2m", 0.1077, 0, 0.5633], ["Ga", "2m", 0.4, 0, 0.0533], ["Ga", "2n", 0.196, 0.5, 0.8238], ["Ga", "2n", 0.3932, 0.5, 0.7198], ["As", "2m", 0.0522, 0, 0.7576], ["As", "2m", 0.4504, 0, 0.2536], ["As", "2n", 0.244, 0.5, 0.0236], ["As", "2n", 0.2594, 0.5, 0.5343]], "relaxed_in": "r²SCAN", "starting_structure": "a calculated one from the Materials Project"}, "values": {"host_band_gap_eV": 0.83, "stable_charges": [0, -1], "transition_levels": [{"charges": "0/-1", "above_valence_band_eV": 0.01, "below_conduction_band_eV": 0.81, "kind": "shallow acceptor"}], "formation_energy_with_fermi_level_at_valence_band_top_eV": {"0": 0.74, "-1": 0.75}, "formation_energy_with_fermi_level_in_mid_gap_eV": 0.34, "growth_for_these_energies": {"favours_the_defect": "most", "chemical_potentials_from_elements_at_0_K_eV": {"Si": 0.0, "As": -0.9}, "in_equilibrium_with": ["elemental Si", "solid SrGa₄ from the Materials Project", "solid Sr₃Ga₂As₄ from the Materials Project"]}}, "ground_state": {"method": "r²SCAN", "program": "our DFT code", "energy_above_hull_meV_per_atom": 0, "magnetic_order": "none"}, "notes_on_the_results": {"notes": ["Charges from +1 to −1 were calculated, in a supercell of 60 atoms whose images lie 9.6 Å apart. There, at one mean-value k-point, away from Γ, VASP relaxed eleven defect structures with PBEsol, and then, with r²SCAN, the best at each charge that the defect held. A relaxation stops, often at its first step in the second functional, once it is predicted to gain under 4 meV more in the first or 8 meV in the second, and that gain is counted. One that runs out of steps may have up to 50 meV left. The size correction (after Kumagai and Oba) uses a static permittivity of 16.7 to 18.6 by axis. Of three sites it is on the one that is lowest at a charge of −1, by 0.00 and 0.03 eV in PBEsol. Its other charges were started only there, and on another site its levels may differ. Of the four sites that As has, only three were calculated.", "Aligned by the mean electrostatic potential, HSE06's valence-band top lies 0.13 eV below r²SCAN's, and its conduction-band bottom 0.13 eV above r²SCAN's, whose gap is 0.57 eV with the supercell's settings. Unless it is said below, a deep level stays put while those edges move, so its depth changes by that edge's shift.", "The level (0/−1) is shallow: no deeper state of its hole was found by a search that began in PBEsol, and a hydrogen-like model with a calculated band mass of 0.34 free-electron masses binds it by roughly 0.015 eV.", "At a charge of −1, it has 3 Ga at 2.44 Å, where As had 3 Ga at 2.52 Å.", "With the Fermi level at the valence-band top, the formation energy is 1.36 eV at a charge of +1. By these runs that charge is never stable, and in a larger cell the defect may not keep it.", "With the Fermi level less than 0.07 eV below the conduction-band bottom its energy is below zero, so it would form until it had pushed the Fermi level back.", "The remaining notes are on the crystal's structure and ground state.", "At its size, the gap in r²SCAN is typically 20 to 40% too narrow, by our tests, and can be under half the real one."]}, "run_times": {"this_property": ["Our DFT code, r²SCAN single point (20 atoms, 24 k-points): 19 s on 4 vCPUs (Intel Xeon 6975P-C).", "Our DFT code, HSE06 single point with band energies (20 atoms, 36 k-points, bands at 2 k-points): 31 min on 32 vCPUs (AMD EPYC).", "Our DFT code, r²SCAN single point with band energies (20 atoms, 48 k-points, bands at 4 k-points): 12 s on 16 vCPUs (AMD EPYC).", "Our DFT code, r²SCAN DFPT Γ-point phonons, permittivity and Born charges with their ground state (20 atoms, 84 k-points, further k-points of its own for the field's response): 9.8 min on 16 vCPUs (AMD EPYC).", "pydefect, finite-size charge corrections, 10 runs: 2 to 3 s each on 4 vCPUs, summing to 21 s.", "Its runs, timed or not, include those on the perfect crystal, and any on an element, but not those behind its hull of competing phases."]}}